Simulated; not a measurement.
{"formula": "Rb3DyBi2S6", "space_group": "C2/m", "property": "Bader charges", "method": {"name": "r²SCAN+rVV10, with Bader's analysis of the density", "program": "our DFT code", "known_error": "In our tests on ten compounds of lanthanides with 4f in the core, our DFT code's charge on the lanthanide was 0.03 to 0.08 e higher than VASP's, and no other element's differed by more."}, "notes": ["A Bader charge is not an oxidation state: in a salt it's usually smaller, and in an alloy it also counts how the atoms share the space.", "Our own script averages the atoms' charges, and gives any maximum of the density on a bond between two like atoms of a non-metal or metalloid to those atoms.", "The values leave out spin–orbit coupling.", "The remaining notes are on the crystal's structure and ground state.", "Dy is calculated as trivalent, with its 4f electrons held in the core, so their moment and levels are left out. Its PAW file is pslibrary's, regenerated with an added f projector that was set by agreement with VASP.", "Without spin–orbit coupling, the gap in r²SCAN+rVV10 of a compound of Pb, Bi or Po can be far wider than the real one, as it is in PbTe and Bi₂Te₃."], "values": {"mean_charges_e": {"Rb": 0.8, "Dy": 1.97, "Bi": 1.39, "S": -1.19}, "mean_basin_volumes_Å3": {"Rb": 27.4, "Dy": 16.0, "Bi": 22.2, "S": 32.0}}, "structure": {"cell": {"a": 7.121, "b": 12.331, "c": 7.974, "beta": 107.32}, "sites": [["Rb", "2a", 0, 0, 0], ["Rb", "4g", 0, 0.3304, 0], ["Dy", "2d", 0, 0.5, 0.5], ["Bi", "4h", 0, 0.1664, 0.5], ["S", "4i", 0.2416, 0, 0.6999], ["S", "8j", 0.2288, 0.3374, 0.6988]], "relaxed_in": "r²SCAN+rVV10", "starting_structure": "a calculated one from the Alexandria database"}, "ground_state": {"method": "r²SCAN+rVV10", "program": "our DFT code", "energy_above_hull_meV_per_atom": 0, "magnetic_order_without_4f_moments": "none"}, "run_times": {"this_property": ["Our DFT code, r²SCAN+rVV10 single point with Bader charges (12 atoms, 108 k-points): 6 s on 16 vCPUs (AMD EPYC)."]}}